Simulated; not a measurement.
{"formula": "MnSb4SeS6", "space_group": "C2/m", "property": "relaxed structure and formation energy", "method": {"name": "r²SCAN+rVV10", "program": "dft", "known_error": "On layered crystals in our tests, it missed measured formation enthalpies by 0.08 eV per atom and volumes by 1.9% on average. Its competing phases and elements may have used any of our builds. Put on one zero, their energies agreed within 0.13 meV per atom in nine of ten, but about one magnetic run in fifty ended in another state."}, "notes": ["A learned potential took the relaxation's first steps, and DFT finished it. No distortion of lower symmetry was looked for, except any that an order of spins or orbitals brings, so the crystal may be unstable against one.", "The values with spin–orbit coupling rest on a further run, with no atom moved and the spins started along c. All the others leave it out.", "The hull is built from a list of measured and predicted phases of these elements, in the same method. Most of those were relaxed by a learned potential and then loosely by DFT, which in a few left the potential's cell as it was.", "In our tests the cohesive energies of 22 transition metals missed by 0.4 eV per atom on average, and a compound carries its elements' errors in proportion.", "A label such as Sb1 counts that element's sites, in the structure's order.", "Our list of phases has no other structure of this formula, so none was compared.", "A non-collinear magnetic order, of which none was calculated, may be lower.", "Its gap is called direct or indirect in the zone of the magnetic cell, which is twice as large as the crystal's primitive cell and folds its bands.", "Without a U, the gap in r²SCAN+rVV10 of a compound with moments on an open d shell can be several times too narrow.", "With spin–orbit coupling a gap in r²SCAN+rVV10 is usually too narrow, so it needn't be nearer the real one than the gap without.", "r²SCAN+rVV10 can choose the wrong magnetic order, or give one to a crystal that really has none."], "values": {"formation_energy_eV_per_atom": -0.419, "energy_above_hull_meV_per_atom": 27, "cohesive_energy_eV_per_atom": 3.4, "band_gap_eV": 0.75, "gap_is_direct": true, "least_direct_gap_eV": 0.75, "density_g_per_cm3": 4.66, "volume_Å3_per_atom": 24.15, "magnetic_order": "antiferromagnetic", "kind_of_order_is_decided_in_this_method": true, "net_moment_μB_per_formula_unit": 0.0, "formation_energy_with_spin_orbit_eV_per_atom": -0.41, "band_gap_with_spin_orbit_eV": 0.62, "dimensions_of_bonding": 2, "is_polar": false, "nearest_neighbours_Å": {"Mn–S": 2.45, "Sb–S": 2.49, "Sb–Se": 2.81}, "neighbours": {"Mn": "6 S (2 at 2.45 and 4 at 2.70 Å) [MnS₆ octahedron, uneven bonds, angles 85 to 95°]", "Sb1": "4 S (1 at 2.54, 2 at 2.72 and 1 at 3.03 Å) and 2 Se at 2.81 Å", "Sb2": "5 S (1 at 2.49, 2 at 2.62 and 2 at 3.02 Å) [2 more S at 3.57 Å]", "Se": "4 Sb at 2.81 Å", "S1": "1 Mn at 2.45 Å and 3 Sb (2 at 2.62 and 1 at 3.03 Å)", "S2": "3 Sb (1 at 2.54 and 2 at 2.72 Å)", "S3": "3 Sb (1 at 2.49 and 2 at 3.02 Å) and 2 Mn at 2.70 Å"}, "shortest_distances_of_other_pairs_Å": {"Sb–Sb": 3.73, "Mn–Sb": 3.78, "Mn–Mn": 3.91}, "lowest_mixture_of_other_formulas": [{"formula": "Sb2S3", "space_group": "Pnma", "share_of_atoms": 0.694, "formation_energy_eV_per_atom": -0.319, "structure_is_from": "the Materials Project"}, {"formula": "MnS", "space_group": "F-43m", "share_of_atoms": 0.167, "formation_energy_eV_per_atom": -1.103, "structure_is_from": "the Materials Project"}, {"formula": "Sb2Se3", "space_group": "Pnma", "share_of_atoms": 0.139, "formation_energy_eV_per_atom": -0.289, "structure_is_from": "the Materials Project"}], "energy_above_that_mixture_meV_per_atom": 27}, "structure": {"cell": {"a": 12.874, "b": 3.909, "c": 11.935, "beta": 105.19}, "sites": [["Mn", "2a", 0, 0, 0], ["Sb", "4i", 0.1269, 0, 0.4301], ["Sb", "4i", 0.3271, 0, 0.1532], ["Se", "2d", 0, 0.5, 0.5], ["S", "4i", 0.0327, 0, 0.8068], ["S", "4i", 0.2529, 0, 0.6331], ["S", "4i", 0.3502, 0, 0.9528]], "relaxed_in": "r²SCAN+rVV10", "before_relaxation": {"source": "a calculated one, made by putting other elements into a structure from the Materials Project or the Crystallography Open Database and relaxing it with the learned potential PET-OMat", "space_group": "C2/m", "cell": {"a": 13.025, "b": 3.96, "c": 12.299, "beta": 104.81}, "sites": [["Mn", "2a", 0, 0, 0], ["Sb", "4i", 0.1272, 0, 0.431], ["Sb", "4i", 0.3281, 0, 0.1475], ["Se", "2d", 0, 0.5, 0.5], ["S", "4i", 0.0344, 0, 0.8137], ["S", "4i", 0.2505, 0, 0.6266], ["S", "4i", 0.3514, 0, 0.9526]]}}, "notes_on_the_results": {"notes": ["Through its 6 S, Mn shares edges with 2 Mn and 6 Sb, and corners with 6 Sb. Through its 2 Se and 4 S, Sb1 shares edges with 5 Sb, and corners with 1 Mn and 4 Sb (Sb–S/Se–Sb 116 to 180°). Through its 5 S, Sb2 shares edges with 3 Mn and 4 Sb, and corners with 2 Mn and 2 Sb (Sb–S–Sb 116°).", "The strongest bonds, judged by their lengths, form layers and chains, and the shortest contact between those is Sb–S at 3.02 Å. That joins two of one kind of part, and not parts of different kinds.", "The formation energy is relative to antiferromagnetic δ-Mn (lower in r²SCAN+rVV10 than its usual form), rhombohedral Sb, trigonal Se and orthorhombic S₈.", "The MnS in the mixture lies 13 meV per atom below its usual form, which is in space group Fm-3m (COD 9008675)."]}, "run_times": {"relaxation_and_ground_state": ["The learned potential PET-OMat, first guess at the structure, which DFT may not use (12 atoms): 9 s on 4 vCPUs (Intel Xeon).", "r²SCAN+rVV10 single point (12 atoms, 36 k-points, spin-polarised): 15 s on 4 vCPUs (AMD EPYC).", "r²SCAN+rVV10 single point, 9 runs (spin-polarised): from 9 s (12 atoms, 96 k-points, light settings) to 16 s (12 atoms, 192 k-points) on 16 vCPUs (AMD EPYC), summing to 1.7 min.", "r²SCAN+rVV10 relaxation, 4 runs (spin-polarised): from 16 s (12 atoms, 192 k-points, 2 steps) to 83 s (24 atoms, 96 k-points, 9 steps) on 16 vCPUs (AMD EPYC), summing to 2.4 min.", "r²SCAN+rVV10 single point with band energies, 3 runs (24 atoms, spin-polarised): from 16 s (40 k-points, bands at 8 k-points) to 68 s (96 k-points, bands at 98 k-points) on 16 vCPUs, summing to 2.2 min.", "r²SCAN+rVV10+SOC single point with band energies, 2 runs (24 atoms, 40 k-points): 5.3 min (bands at 8 k-points) and 37 min (with a search for the band edges over many further k-points) on 16 vCPUs (AMD EPYC).", "Together these used 13 vCPU-hours."]}}